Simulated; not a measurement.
{"formula": "AgIn2SbO6", "space_group": "R3", "property": "piezoelectric response", "method": {"name": "r²SCAN, from the Berry phases and stresses of strained cells, the Born charges and the vibrations at Γ, at 0 K", "program": "dft", "known_error": "In our tests of r²SCAN on three crystals like wurtzite, d₃₃ was 2 to 20% from the measured one, and a soft crystal's coefficients, or those whose electrons' and atoms' parts largely cancel, can be much further off."}, "notes": ["The coefficients are the independent ones of one domain, in Voigt's notation, with x along a and y in the plane of a and b. e is for a held strain, and d for a free crystal. Both change sign in the inverted crystal.", "The values leave out spin–orbit coupling.", "The remaining notes are on the crystal's structure and ground state.", "r²SCAN puts Cu's and Ag's filled d levels too high, so such a compound's gap is typically 0.8 to 1.5 eV too narrow, and can close."], "values": {"largest_longitudinal_e_C_per_m2": 0.52, "largest_longitudinal_d_pC_per_N": 3.7, "largest_shear_d_pC_per_N": 6.8, "size_of_hydrostatic_d_pC_per_N": 2.2, "largest_longitudinal_g_mV_m_per_N": 33.3, "largest_thickness_coupling_k2_percent": 1.3, "largest_shear_thickness_coupling_k2_percent": 1.2, "largest_clamped_film_e31f_C_per_m2": 0.48, "largest_harvesting_figure_GPa": 2.4, "e_C_per_m2": {"e11": -0.22, "e14": 0.14, "e15": 0.13, "e22": 0.06, "e31": -0.05, "e33": -0.52}, "d_pC_per_N": {"d11": -2.3, "d14": 4.1, "d15": 4.1, "d22": 0.5, "d31": 0.7, "d33": -3.7}, "elastic_constants_GPa": {"C11": 250, "C12": 142, "C13": 92.9, "C33": 179, "C44": 35.9, "C14": 3.0, "C15": 4.2}}, "structure": {"cell": {"a": 5.526, "c": 14.791}, "sites": [["Ag", "3a", 0, 0, 0], ["In", "3a", 0, 0, 0.2295], ["In", "3a", 0, 0, 0.7444], ["Sb", "3a", 0, 0, 0.5409], ["O", "9b", 0.0205, 0.346, 0.1433], ["O", "9b", 0.0845, 0.7122, 0.2973]], "relaxed_in": "r²SCAN", "starting_structure": "a calculated one from the Alexandria database"}, "ground_state": {"method": "r²SCAN", "program": "dft", "energy_above_hull_meV_per_atom": 66, "magnetic_order": "none"}, "notes_on_the_results": {"notes": ["The longitudinal e is largest in size along c, at −0.52 C/m². Of that, +0.04 comes from the electrons with the atoms held, and −0.56 from the atoms' shifts, to which the vibration at 205 cm⁻¹ (60% In and 32% O, by kinetic energy) gives −1.07.", "A plate's most nearly longitudinal thickness vibration has a coupling k² of up to 1.3%, with the plate's normal along c. Along it, the static permittivity with the cell held is 13.3, and the stiffness against stretching is 179 GPa. A shear thickness vibration's k² is up to 1.2%, with the normal along (x, y, z) = (0.20, 0.54, 0.82). Its motion is along (x, y, z) = (0.29, 0.73, −0.62), with an e of 0.27 C/m² in size and a stiffness at zero field of 56.3 GPa. The static permittivity along that normal is 12.4.", "In a film that its substrate holds in the plane, the transverse coefficient e₃₁,f, which is the charge on its faces for a stretch in the plane, is up to 0.48 C/m² in size, with the film's normal along (x, y, z) = (0.33, 0.90, 0.29). With that normal, e₃₁,f is −0.48 C/m² for a stretch along (x, y, z) = (0.67, −0.44, 0.59), against −0.19 for one across that. Of the −0.48, −0.13 comes from the electrons with the atoms held, and −0.35 from the atoms' shifts, to which the vibration at 393 cm⁻¹ (93% O, by kinetic energy) gives −0.50. The harvesting figure e₃₁,f²/ε is up to 2.4 GPa, with the normal along (x, y, z) = (0.34, 0.90, 0.27), where the film's relative permittivity is 10.8.", "In size, the largest longitudinal d is 3.7 pC/N, along c. The largest voltage coefficient g of a plate with electrodes on its faces, which is d over the free crystal's permittivity, both along its normal, is 33.3 mV m/N, along (x, y, z) = (0.41, 0.86, 0.30). The largest shear coefficient of any cut is 6.8 pC/N in size, with the field along (x, y, z) = (−0.35, 0.79, 0.51), and the shear in the plane normal to the field. The hydrostatic coefficient, which is the polarisation that an equal pressure on all sides gives, is 2.2 pC/N in size. For a field along the polar axis, in whichever sense gives the larger result, the least of the three principal strain coefficients is −0.7 pC/N. That is no further from zero than its error of 0.8 pC/N, so its sign isn't settled."]}, "run_times": {"this_property": ["r²SCAN DFPT Γ-point phonons, permittivity and Born charges with their ground state (10 atoms, 7×7×7 k-mesh, further k-points of its own for the field's response): 3.5 min on 16 vCPUs (Intel Xeon).", "r²SCAN single point with Berry-phase polarisation (10 atoms, 8×8×8 k-mesh): 34 s on 4 vCPUs (Intel Xeon).", "r²SCAN single point with Berry-phase polarisation, 4 runs (10 atoms, 8×8×8 k-mesh): 20 to 34 s each on 16 vCPUs (Intel Xeon), summing to 1.8 min.", "Together these used 86 vCPU-minutes."]}}